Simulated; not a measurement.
{"formula": "Ce5Ge3C", "space_group": "Pm", "property": "orbital make-up of the electronic states", "method": {"name": "r²SCAN, with Löwdin's projections of the states", "program": "our DFT code", "known_error": "In our tests on 61 crystals, our DFT code and VASP agreed within 0.05 eV on a centre and 1 point on a share nine times in ten, but another choice of orbitals often changes a share by 10 to 60% of itself, and typically moves a centre by 0.1 eV, or by 0.3 for an early metal's d and 0.7 for a metal's p."}, "notes": ["Our DFT code projects the states on free atoms' orbitals, made orthogonal by Löwdin's method, and our own script averages over energy, so counts and shares are approximate.", "A shell's centre is the mean energy of the middle 80% of its filled states, over all its element's atoms, and its marks are the means around their 10% and 90% points. Its count includes its share of the bonds, so a formally empty shell has one too.", "Energies are from the Fermi level, and states are counted down to −12 eV, or −17 for Ce 5d, Ge 4s, Ge 4p and C 2p. A shell may have gaps between its marks, so its centre is a mean and needn't be a level. Weight in a distant band can pull a mark far out, and the centre too.", "Densities of states are of both spins, and are converged to about 5%, except beside narrow peaks and in dips. Those at the Fermi level are averaged over about 0.1 eV, so beside a steep edge they take in its tail.", "The rest of the states lies in shells that aren't named, such as most elements' outer s, or in no orbital, as between the atoms. Most metals' empty p shells aren't projected on, so their neighbours' counts and shares take in part of that weight.", "The d shell of Ce is wide enough to take in part of the neighbours' states, so its weight in the filled states and at the Fermi level can be too high.", "These states are calculated without spin–orbit coupling, which would split Ce 4f.", "The remaining notes are on the crystal's structure and ground state.", "r²SCAN leaves the 4f electron of trivalent Ce at the Fermi level, which can make an insulator a metal. A partly filled 4f shell has several states in r²SCAN, and a calculation can end in one that is up to 0.1 eV per atom above the lowest.", "r²SCAN can give a metal moments that are too large, or that the real one lacks, and can choose the wrong order."], "structure": {"cell": {"a": 8.845, "b": 6.38, "c": 8.847, "beta": 119.94}, "sites": [["Ce", "1a", 0, 0, 0], ["Ce", "1a", 0.2188, 0, 0.4492], ["Ce", "1a", 0.4495, 0, 0.2256], ["Ce", "1b", 0.2213, 0.5, 0.9964], ["Ce", "1b", 0.4443, 0.5, 0.4488], ["Ce", "1b", 0.9925, 0.5, 0.2191], ["Ce", "2c", 0.5536, 0.2763, 0.8883], ["Ce", "2c", 0.8861, 0.2247, 0.5554], ["Ge", "1a", 0.2302, 0, 0.8313], ["Ge", "1a", 0.6121, 0, 0.6267], ["Ge", "1a", 0.8174, 0, 0.2082], ["Ge", "1b", 0.2072, 0.5, 0.6121], ["Ge", "1b", 0.622, 0.5, 0.2331], ["Ge", "1b", 0.8281, 0.5, 0.8182], ["C", "2c", 0.215, 0.2483, 0.2171]], "relaxed_in": "r²SCAN", "starting_structure": "a calculated one from the Materials Project"}, "values": {"filled_shells": {"Ce 5d": {"electrons_per_atom": 2.1, "centre_eV": null, "lower_mark_eV": null, "upper_mark_eV": -0.5}, "Ce 4f": {"electrons_per_atom": 1.1, "centre_eV": -0.55, "lower_mark_eV": -1.7, "upper_mark_eV": -0.1}, "Ge 4s": {"electrons_per_atom": 1.4, "centre_eV": -7.8, "lower_mark_eV": -8.3, "upper_mark_eV": -6.7}, "Ge 4p": {"electrons_per_atom": 2.9, "centre_eV": -1.62, "lower_mark_eV": -2.8, "upper_mark_eV": -0.6}, "C 2p": {"electrons_per_atom": 3.0, "centre_eV": -1.81, "lower_mark_eV": -2.8, "upper_mark_eV": -0.8}}, "states_at_the_fermi_level_per_eV_per_atom": 1.07, "mean_states_per_eV_per_atom_in_ranges_from_the_fermi_level": {"−1.5 to 0 eV": 1.05, "−0.3 to 0 eV": 0.91, "0 to 0.3 eV": 1.61, "0 to 1.5 eV": 4.43}, "shares_at_the_fermi_level_percent": {"Ce 4f": 82, "Ce 5d": 14, "Ge 4p": 2, "the rest": 1}, "states_at_the_fermi_level_per_eV_per_atom_of_its_element": {"Ce 5d": 0.27, "Ce 4f": 1.58, "Ge 4s": 0.004, "Ge 4p": 0.073, "C 2p": 0.037}}, "ground_state": {"method": "r²SCAN", "program": "our DFT code", "energy_above_hull_meV_per_atom": 38, "magnetic_order": "ferromagnetic"}, "notes_on_the_results": {"notes": ["Part of Ce 5d lies far down, among the s bands, which pull its lower mark down to −7.1 eV, and can pull its centre too, which comes out at −2.16 eV, so neither is given as a value.", "Within 1.5 eV of the Fermi level the density of states, per eV and atom and averaged over about 0.1 eV, is highest (6.52) at +1.25 eV. Within 1.5 eV of the Fermi level it is lowest (0.76) at −0.25 eV.", "The remaining notes are on the crystal's structure and ground state.", "The crystal's relaxation began in space group P6_3/mcm with 18 atoms in the primitive cell, and didn't keep that symmetry."]}, "run_times": {"this_property": ["Our DFT code, r²SCAN single point with density of states, with its SCF unconverged, 2 runs (18 atoms, 891-point k-mesh for the density of states, spin-polarised): 16 min (150 k-points) and 35 min (441 k-points) on 16 vCPUs (AMD EPYC).", "Our DFT code, r²SCAN single point with density of states, 2 runs (18 atoms, 891-point k-mesh for the density of states, spin-polarised): 21 min (150 k-points) and 43 min (441 k-points) on 32 vCPUs (Intel Xeon).", "Together these used 47 vCPU-hours."]}}